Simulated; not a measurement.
{"formula": "K2Mn2(P2O7)F2", "space_group": "Pbcn", "property": "magnetic ground state among collinear orders", "method": {"name": "r²SCAN+U (U = 1.7 eV on Mn)", "program": "dft", "known_error": "On oxides and halides with a U in our tests, it told rightly whether a magnet has a net moment or is an antiferromagnet in 158 of 184, missed measured ordered moments by 0.3 μB on average, and gave an order to 10 of 11 that really have none. Its competing phases and elements may have used any of our builds. Put on one zero, their energies agreed within 0.13 meV per atom in nine of ten, but about one magnetic run in fifty ended in another state."}, "notes": ["The moments are spins alone, and a site's is that within a sphere whose radius is about 0.4 of its atom's shortest bond.", "A label such as Mn1 counts that element's sites, in the structure's order.", "In our tests on oxides of divalent Mn or Ni, the gap in r²SCAN with a U was mostly too narrow, by up to 1.8 eV."], "caution": "Some of these results are doubtful; see the notes after them.", "structure": {"cell": {"a": 6.903, "b": 11.308, "c": 10.636}, "sites": [["K", "8d", -0.0022, 0.3257, 0.0632], ["Mn", "4a", 0, 0, 0], ["Mn", "4c", 0, 0.8339, 0.25], ["P", "8d", 0.2156, 0.4219, 0.7499], ["O", "4c", 0, 0.5184, 0.25], ["O", "8d", 0.1738, 0.014, 0.8272], ["O", "8d", 0.1996, 0.3024, 0.8144], ["O", "8d", 0.2224, 0.0871, 0.1137], ["F", "8d", 0.1221, 0.1551, 0.5721]], "relaxed_in": "r²SCAN+U (U = 1.7 eV on Mn)", "starting_structure": "a measured one from the Crystallography Open Database"}, "values": {"magnetic_order": "antiferromagnetic", "kind_of_order_is_decided_in_this_method": false, "net_moment_μB_per_formula_unit": 0.0, "site_moments_μB": {"Mn1": [4.23, -4.23], "Mn2": [4.2, -4.2], "O2": [0.03, -0.03], "F": [0.06, -0.06]}, "list_of_orders": [{"order": "the ground state's order (spins opposed in none of the Mn1–Mn2 pairs at 3.26 Å, all at 5.77 Å and none of the Mn2–Mn2 pairs at 6.51 Å)", "energy_meV_per_magnetic_atom": -0.8}, {"order": "spins opposed in 1/4 of the Mn1–Mn2 pairs at 3.26 Å, 3/4 at 5.77 Å and none of the Mn2–Mn2 pairs at 6.51 Å", "energy_meV_per_magnetic_atom": -0.6}, {"order": "spins opposed in half of the Mn1–Mn2 pairs at 3.26 Å, half at 5.77 Å and none of the Mn2–Mn2 pairs at 6.51 Å", "energy_meV_per_magnetic_atom": -0.5}, {"order": "parallel spins", "energy_meV_per_magnetic_atom": 0}, {"order": "spins opposed in all of the Mn1–Mn2 pairs at 3.26 Å, none at 5.77 Å and none of the Mn2–Mn2 pairs at 6.51 Å", "energy_meV_per_magnetic_atom": 0.1}]}, "ground_state": {"method": "r²SCAN+U", "program": "dft", "energy_above_hull_meV_per_atom": 0}, "notes_on_the_results": {"notes": ["By their coarse meshes of k-points, the list's energies can be several meV off.", "The lowest orders that were compared lie within 1 meV per magnetic atom of each other, so in this method the crystal would order only below about 10 K, if at all, unless other pairs of spins couple more strongly.", "The magnetic order is undecided, since the lowest states are too close to rank with confidence. One of them has a net moment of 2.5 μB per formula unit, and the values are for another. Spins are parallel out to 5.32 Å, and opposed in all of the Mn1–Mn2 pairs at 5.77 Å and in none of the Mn2–Mn2 pairs at 6.51 Å. The spins form alternating (100) layers, 3.5 Å apart.", "This is the lowest state found from 40 collinear starts. The list's distances and energies, per Mn, are from rougher runs with fewer k-points, on the structure relaxed from parallel spins. With the full k-points, and relaxed only where that promised a gain, this state lies 0.8 meV per Mn below parallel spins. Relaxing this order promised next to no gain, so its structure is the one to which the parallel start relaxed. In the rougher runs, an opposed order at +0.6 meV per Mn has a gap in r²SCAN+U that is 0.46 eV wider than parallel spins'. The list leaves out further states, from −0.5 up."]}}